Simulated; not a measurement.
{"formula": "Cu2As2Se5", "space_group": "C2/m", "property": "band gap", "method": {"name": "HSE06, without phonons or spin–orbit coupling", "program": "dft", "known_error": "In our tests HSE06 closed several narrow gaps, of up to 0.3 eV, and an optical one of 0.75 eV. A zero can also be false where the real crystal has a lower symmetry."}, "notes": ["The calculation keeps the crystal's symmetry, so it could miss a gap that needs orbitals or charges to order, or atoms to pair."], "structure": {"cell": {"a": 18.546, "b": 3.514, "c": 6.452, "beta": 99.22}, "sites": [["Cu", "4i", 0.4055, 0, 0.0147], ["As", "4i", 0.0973, 0, 0.5198], ["Se", "2a", 0, 0, 0], ["Se", "4i", 0.1667, 0, 0.8663], ["Se", "4i", 0.3355, 0, 0.6316]], "relaxed_in": "r²SCAN+rVV10", "starting_structure": "a calculated one from the Alexandria database"}, "values": {"band_gap_eV": 0.0}, "ground_state": {"method": "r²SCAN+rVV10", "program": "dft", "energy_above_hull_meV_per_atom": 72, "band_gap_eV": 0.0, "magnetic_order": "none"}, "run_times": {"this_property": ["HSE06 single point with band energies (9 atoms, 100 k-points, bands at 7 k-points): 40 s on 16 vCPUs (AMD EPYC).", "HSE06 single point (9 atoms, 100 k-points): 26 s on 16 vCPUs (AMD EPYC).", "Together these used 18 vCPU-minutes."]}}